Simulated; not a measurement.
{"formula": "In5As3S3", "space_group": "Pmm2", "property": "surface energy and band edges", "of": {"face": "(1 1 0)", "termination": "half a plane of In, with S at 0.61 Å beneath it as cut"}, "method": {"name": "r²SCAN+rVV10 on a slab, with HSE06 for the band edges that are marked so", "program": "dft", "known_error": "In our tests on ten faces, ionisation energies were on average 0.4 eV off in HSE06 and 0.8 in r²SCAN, and up to 1.1 and 1.7 too low (MgO), and seven faces' affinities 0.3 and 0.4 eV off on average, and up to 0.9 and 1.2; the surface energy is untested."}, "notes": ["The cut leaves half of one plane on each side, and a face that ends in a whole plane can have very different values.", "The cut breaks 5.1 In–As (2.60 to 2.61 Å) and 2.6 In–S (2.56 Å) bonds per nm², for the two new faces together.", "The slab is bare and stoichiometric. A learned potential (PET-OMat) chose its cut and starting positions, from which r²SCAN+rVV10 relaxed it, with its middle held. A reconstruction may have been missed."], "caution": "Some of these results are doubtful; see the notes after them.", "values": {"surface_energy_J_per_m2": 0.67, "ionisation_energy_eV": 5.5, "electron_affinity_eV": 4.86, "ionisation_energy_hse06_eV": 5.66, "electron_affinity_hse06_eV": 4.67, "gap_at_face_eV": 0.64, "tensile_surface_stress_averaged_over_directions_N_per_m": 0.6, "outer_atoms_move_out_from_slab_middle_A": {"In": -0.71}}, "structure": {"cell": {"a": 4.167, "b": 12.451, "c": 5.933}, "sites": [["In", "1a", 0, 0, 0], ["In", "2g", 0, 0.3485, 0.0274], ["In", "2h", 0.5, 0.1768, 0.5052], ["As", "1c", 0.5, 0, 0.2634], ["As", "2g", 0, 0.1779, 0.7669], ["S", "1b", 0, 0.5, 0.7775], ["S", "2h", 0.5, 0.3461, 0.2776]], "relaxed_in": "r²SCAN+rVV10", "starting_structure": "a calculated one, made by putting other elements into a structure from the Materials Project or the Crystallography Open Database and relaxing it with the learned potential PET-OMat", "slab": {"atoms": 110, "thickness_A": 19.8, "surface_cell": {"a": 11.87, "b": 13.13, "gamma": 90.0}}}, "ground_state": {"method": "r²SCAN+rVV10", "program": "dft", "energy_above_hull_meV_per_atom": 55, "magnetic_order": "none"}, "notes_on_the_results": {"notes": ["Relaxing forms new As–As bonds of 2.49 Å.", "It moves In atoms by up to 1.2 Å, so the values are of a face that has rearranged, and may no longer end as it was cut.", "The surface stress isn't converged with thickness: a thinner slab gives 0.9 N/m.", "Another cut of this face, which the learned potential puts about as low or lower, wasn't calculated to the end or failed a check.", "The remaining notes are on the crystal's structure and ground state.", "At its size, the gap in r²SCAN+rVV10 is typically 20 to 40% too narrow, by our tests, and can be under half the real one."]}, "run_times": {"this_property": ["The learned potential PET-OMat, first guess at the structure, which DFT may not use (11 atoms): 7 s on 4 vCPUs (Intel Xeon).", "The learned potential PET-OMat, screening and relaxations of candidate slabs, 5 runs (at most 128 atoms): from 42 s (1 face) to 7.1 min (13 faces) on 16 vCPUs, summing to 13 min.", "r²SCAN+rVV10 single point, 25 runs: from 16 s (22 atoms, 35 k-points, cell with vacuum) to 4.5 min (55 atoms, 50 k-points, cell with vacuum) on 16 vCPUs (AMD EPYC), summing to 43 min.", "r²SCAN+rVV10 single point, 2 runs (11 atoms): 11 s (12 k-points, cell with vacuum) and 25 s (135 k-points) on 4 vCPUs (AMD EPYC).", "r²SCAN+rVV10 single point, 4 runs: from 11 s (11 atoms, 105 k-points) to 45 s (22 atoms, 81 k-points) on 4 vCPUs, summing to 1.9 min.", "r²SCAN+rVV10 relaxation in a fixed cell (11 atoms, 24 k-points, cell with vacuum, 6 steps): 31 s on 4 vCPUs (AMD EPYC).", "r²SCAN+rVV10 relaxation in a fixed cell, 3 runs (cell with vacuum): from 29 s (22 atoms, 24 k-points, 5 steps) to 4.4 min (110 atoms, 4 k-points, 9 steps) on 16 vCPUs (AMD EPYC), summing to 6.3 min.", "r²SCAN+rVV10 single point with band energies, 2 runs (cell with vacuum): 36 s (22 atoms, 35 k-points, bands at 33 k-points) and 6.4 min (110 atoms, 9 k-points, bands at 12 k-points) on 16 vCPUs (AMD EPYC).", "r²SCAN+rVV10 single point with band energies (11 atoms, 64 k-points, bands at 1 k-point): 14 s on 4 vCPUs (AMD EPYC).", "HSE06 single point with band energies (11 atoms, 64 k-points, bands at 1 k-point): 29 s on 16 vCPUs (AMD EPYC).", "HSE06 single point, 2 runs (cell with vacuum): 20 s (11 atoms, 12 k-points) and 6.4 min (66 atoms, 4 k-points) on 16 vCPUs (AMD EPYC).", "Together these used 21 vCPU-hours.", "These runs were for 9 cuts of its faces together."]}}